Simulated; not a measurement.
{"formula": "CaLaBi", "space_group": "I4/mmm", "property": "magnetic ground state among collinear orders", "method": {"name": "r²SCAN+rVV10", "program": "dft", "known_error": "On metals with no moment on V to Ni or in an f shell in our tests, it told rightly whether a magnet has a net moment or is an antiferromagnet in 4 of 7, gave moments to 7 of 18 that have no magnetic order, and made weak magnets' moments several times too large. Its competing phases and elements may have used any of our builds. Put on one zero, their energies agreed within 0.13 meV per atom in nine of ten, but about one magnetic run in fifty ended in another state."}, "notes": ["The moments are spins alone, and a site's is that within a sphere whose radius is about 0.4 of its atom's shortest bond.", "The values with spin–orbit coupling rest on a further run, with no atom moved and the spins started along c. All the others leave it out.", "The polarisation is averaged over about 0.1 eV.", "Another structure of this formula, one from OQMD in space group I4/mmm too but with its atoms arranged differently, lies 22 meV per atom below the crystal."], "caution": "Some of these results are doubtful; see the notes after them.", "values": {"magnetic_order": "ferromagnetic", "kind_of_order_is_decided_in_this_method": false, "net_moment_μB_per_formula_unit": 0.45, "magnetisation_T": 0.053, "site_moments_μB": {"La": 0.26}, "spin_polarisation_at_fermi_level_percent": 5, "with_spin_orbit": {"sizes_of_spin_moments_μB": {"La": 0.26}, "net_spin_moment_μB_per_formula_unit": 0.47}, "without_it_on_the_same_k_points": {"sizes_of_spin_moments_μB": {"La": 0.26}, "net_spin_moment_μB_per_formula_unit": 0.48}, "list_of_orders": [{"order": "spins opposed in none of the La–La pairs at 3.32 Å and all at 8.94 Å", "energy_meV_per_magnetic_atom": -0.1}, {"order": "spins opposed in none of the La–La pairs at 3.32 Å and half at 8.94 Å", "energy_meV_per_magnetic_atom": -0.1}, {"order": "parallel spins", "energy_meV_per_magnetic_atom": 0}, {"order": "spins opposed in half of the La–La pairs at 3.32 Å and all at 8.94 Å", "energy_meV_per_magnetic_atom": 3.7}]}, "structure": {"cell": {"a": 4.688, "c": 17.876}, "sites": [["Ca", "4e", 0, 0, 0.1772], ["La", "4c", 0, 0.5, 0], ["Bi", "4e", 0, 0, 0.3581]], "relaxed_in": "r²SCAN+rVV10", "starting_structure": "a calculated one, made by putting other elements into a structure from the Materials Project or the Crystallography Open Database and relaxing it with the learned potential PET-OMat"}, "ground_state": {"method": "r²SCAN+rVV10", "program": "dft", "energy_above_hull_meV_per_atom": 27}, "notes_on_the_results": {"notes": ["By their coarse meshes of k-points, the list's energies can be several meV off.", "The magnetic order is undecided, since the lowest states are too close to rank with confidence. One of them has opposed spins and no net moment, and the values are for another. DFT often gives a metal weak moments that the real one lacks, so this one's may not be real.", "No state is clearly lower than this one, of those found from nine collinear starts. The list's distances and energies, per La, are from rougher runs with fewer k-points, on the structure relaxed from parallel spins. With the full k-points, and relaxed only where that promised a gain, the best other state lies 0.1 meV per La lower. That is so slight that parallel spins are shown by convention. The list leaves out further states, from +4.0 up."]}}